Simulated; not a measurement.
{"formula": "ZrCr2", "space_group": "I4_1/amd", "property": "magnetic ground state among collinear orders", "method": {"name": "r²SCAN", "program": "dft", "known_error": "On metals of V to Ni other than oxides and halides in our tests, it told rightly whether a magnet has a net moment or is an antiferromagnet in 82 of 96, made strong magnets' net moments 14% too large on average, and gave moments to 13 of 22 that have no magnetic order."}, "notes": ["The moments are spins alone, and a site's is that within a sphere whose radius is about 0.4 of its atom's shortest bond.", "r²SCAN puts the magnetic metals Cr, Fe and Co too low in energy beside many of their compounds, so one that has been made can seem unstable, most of all where that element is among its competing phases.", "r²SCAN can give a metal moments that are too large, or that the real one lacks, and can choose the wrong order.", "r²SCAN's large moments on Cr made several metals' volumes over 5% too large in our tests."], "caution": "Some of these results are doubtful; see the notes after them.", "values": {"magnetic_order": "antiferromagnetic", "kind_of_order_is_decided_in_this_method": true, "net_moment_μB_per_formula_unit": 0.0, "site_moments_μB": {"Cr": [2.65, -2.65]}, "list_of_orders": [{"order": "spins opposed in 2/3 of the Cr–Cr pairs at 2.60 Å and 1/3 at 4.51 Å", "energy_meV_per_magnetic_atom": -430}, {"order": "the ground state's order (spins opposed in 2/3 of the Cr–Cr pairs at 2.60 Å and 2/3 at 4.51 Å)", "energy_meV_per_magnetic_atom": -415}, {"order": "spins opposed in all of the Cr–Zr pairs at 3.05 Å and 1/4 of the Zr–Zr pairs at 3.19 Å (0.2 μB on Zr and 1.7 μB on only 1/4 of the Cr)", "energy_meV_per_magnetic_atom": -243}, {"order": "Cr opposed to Zr (spins opposed in none of the Cr–Cr pairs at 2.60 Å, all of the Cr–Zr pairs at 3.05 Å, none of the Zr–Zr pairs at 3.19 Å and none of the Cr–Cr pairs at 4.51 Å) (0.7 μB on Zr and 1.9 μB on Cr)", "energy_meV_per_magnetic_atom": 0}]}, "structure": {"origin_choice": 2, "cell": {"a": 5.372, "c": 6.942}, "sites": [["Zr", "4a", 0, 0.75, 0.125], ["Cr", "8d", 0, 0, 0.5]], "relaxed_in": "r²SCAN", "starting_structure": "a measured one from the Crystallography Open Database"}, "ground_state": {"method": "r²SCAN", "program": "dft", "energy_above_hull_meV_per_atom": 119}, "notes_on_the_results": {"notes": ["By their coarse meshes of k-points, the list's energies can be several meV off.", "Its volume ends 7% larger than in the measured structure from which it began, which is beyond the usual error.", "The crystal's relaxation began in space group Fd-3m with 6 atoms in the primitive cell, and didn't keep that symmetry.", "Spins are opposed in all of the Cr–Cr pairs at 2.57 Å and in none at 2.69 Å. The spins form alternating (001) layers, 1.7 Å apart. In the usual cubic axes of the undistorted crystal, they are (100) layers.", "This is the lowest state found from 17 collinear starts. The list's distances and energies, per Cr, are from rougher runs with fewer k-points, on one structure from earlier in the search, far from the final one. With the two compared states relaxed and with the full k-points, this state lies 90 meV per Cr below the state without moments. The order that is lowest in the list ends 0.8 meV per Cr above this one. The list leaves out further states, from −234 up."]}}